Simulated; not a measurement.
{"formula": "Sr4Mn3O10", "space_group": "I4/mmm", "property": "magnetocrystalline anisotropy and orbital moments", "method": {"name": "r²SCAN with spin–orbit coupling, in the projected form, by second variation", "program": "dft", "known_error": "On insulators with first-row d³ or high-spin d⁵ ions in our tests, it missed the measured anisotropy by up to 0.35 meV per magnetic atom. On eight of those in the DFT code, second variation missed by up to 0.13 meV, which was half of that crystal's measured value, and gave the wrong sign for one with a tiny anisotropy. r²SCAN has no unique form for spins that can tilt. On 60 random magnets with small cells, in the DFT code but with older PAW data and coarser k-meshes, the spin–orbit part in its multicollinear form, which we trust less, differed from the projected form's by a median of 21%, and had the other sign for 6. In the projected form, second variation came within 10% of self-consistent runs for 56 of the 58 of those that had both."}, "notes": ["The anisotropy is for 0 K, and includes the dipolar energy. We haven't tested the orbital moments against measurements.", "The remaining notes are on the crystal's structure and ground state.", "In our tests on oxides, the gap in r²SCAN with a U missed measured ones by 0.5 eV on average, and was about as often too wide as too narrow.", "r²SCAN+U can choose the wrong magnetic order, or give one to a crystal that really has none."], "caution": "The crystal's structure or ground state is in some doubt; see the notes after the results.", "values": {"anisotropy_constant_MJ_per_m3": 0.03, "anisotropy_energy_meV_per_magnetic_atom": 0.013, "easy_axis": "c", "hard_axis": "[110]", "direction_is_clear_of_the_known_error": false, "orbital_moments_μB": {"spins along c": {"Mn1": -0.016, "Mn2": -0.016}, "spins along [1 −1 0]": {"Mn1": -0.015, "Mn2": -0.014}}}, "structure": {"cell": {"a": 3.797, "c": 27.673}, "sites": [["Sr", "4e", 0, 0, 0.2984], ["Sr", "4e", 0, 0, 0.4321], ["Mn", "2a", 0, 0, 0], ["Mn", "4e", 0, 0, 0.1389], ["O", "4c", 0, 0.5, 0], ["O", "4e", 0, 0, 0.0688], ["O", "4e", 0, 0, 0.2076], ["O", "8g", 0, 0.5, 0.1383]], "relaxed_in": "r²SCAN+U (U = 1.7 eV on Mn)", "starting_structure": "a calculated one from the Alexandria database"}, "ground_state": {"method": "r²SCAN+U", "program": "dft", "energy_above_hull_meV_per_atom": 20, "magnetic_order": "antiferromagnetic"}, "notes_on_the_results": {"notes": ["In the calculated order, spins are opposed in all of the Mn1–Mn1 pairs at 3.80 Å and in all of the Mn2–Mn2 pairs at 3.80 Å. An element's sites are numbered as they come in the structure. The real crystal's pattern can be another.", "Spin–orbit coupling is added to the collinear state by second variation. In r²SCAN the spin moments within atomic spheres are Mn1 ±2.40, Mn2 ±2.42 μB. This calculation leaves out the U, so its moments and gap differ from the ground state's. Without spin–orbit coupling, and on a rough k-mesh, the gap is about 0.9 eV.", "The easiest direction comes out as c. Spins along [1 −1 0] cost 0.0126 meV per magnetic atom more, and along [110], the hardest, 0.0138. The barrier between the first two is K = 0.0305 MJ/m³. K is less than semilocal functionals usually miss by in an insulator, so which direction is easier isn't settled. The order has less symmetry than the crystal, and this is for the domain whose spins are reversed by the shortest step along [1 −1 1] and kept by that along [111].", "In meV per magnetic atom, the energy along [1 −1 0] less that along c is made of +0.0076 from spin–orbit coupling in second variation and +0.0050 from the dipolar fields between the atoms (without a sample's shape). Half the change in each element's spin–orbit energy is Sr −0.0017, Mn +0.0104, O −0.0006. That splits what two elements cause together equally between them, and would add up to the first part if second order were exact.", "Orbital moments are means over a site's atoms, projected on orthogonalised (Löwdin) atomic orbitals, in second variation, and positive where parallel to the atom's spin.", "The dipolar part is summed over the spin density of the run without spin–orbit coupling. It leaves out each atom's field on itself, taking an atom to be all the points that lie nearest to it. With touching spheres as the atoms, it would be +0.0055 meV per magnetic atom, in place of +0.0050.", "In its projected form, r²SCAN sees the spin density only along the direction that is being tested, so a tilt of the spins away from that direction has no exchange field.", "The finest k-mesh has 360 points, with a smearing of 0.05 eV. The directions are compared by their free energies at that smearing. The PAW data and the cutoff, of 594 eV, are the defaults of the DFT code.", "The remaining notes are on the crystal's structure and ground state.", "Another structure of this formula, a measured one (COD 1519040) in space group Cmce, lies 15 meV per atom below the crystal."]}, "run_times": {"this_property": ["r²SCAN single point (34 atoms, 45 k-points, spin-polarised): 15 s on 8 vCPUs (Intel Xeon).", "NumPy and SciPy, dipolar sum over the spin density: 14 s on 8 vCPUs (Intel Xeon).", "r²SCAN single point with force-theorem magnetic anisotropy, continued from the converged state, 2 runs (34 atoms, 45 k-points, spin-polarised): 71 s and 4.0 min (360-point k-mesh for the non-self-consistent bands) on 8 vCPUs (Intel Xeon).", "Together these used 45 vCPU-minutes."]}}